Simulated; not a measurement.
{"fragment": "SiI3CH3", "formula": "SiCH3I3", "face": "Ti₅Si₃(0001)", "about": "Part of a network of reactions for the thermal atomic layer deposition of Ti5Si3 on itself. The slab was cut from the crystal at rev-vdW-DF2's lattice (a = 7.444, c = 5.105 Å), and is 7.7 Å thick, with its lowest 53% of atoms held and Si and Ti outermost. In rev-vdW-DF2 it had the lowest surface energy of 13 endings of 3 low-index faces that aren't polar, each in its smallest cell, at chemical potentials midway between those of the film's equilibria with its two neighbouring solids. It's a magnet in rev-vdW-DF2, with up to 0.3 μB on an atom, and the learned potentials that proposed its structures take no spin. In rev-vdW-DF2's tests of this slab with Cl, CO and an adatom, a finer k-mesh than the energies' moved an energy of adsorption by up to 0.005 eV (0.2%), and more held layers by 0.08 eV (3.8%), where the percentages are of those energies' mean size. The moments lie in the slab's held underside, and the calculated crystal has none. They vary by a few μB a cell with the method and the k-mesh, at little cost in energy. r²SCAN+rVV10 would make the clean slab a stronger magnet, and 10 meV an atom lower than without spin, but that state isn't used.", "method": "Plane-wave PAW DFT. rev-vdW-DF2 made the structures and vibrations, from starts that learned potentials proposed, and r²SCAN+rVV10, optB88-vdW and RPBE are single points on those structures. optB88-vdW is close kin to rev-vdW-DF2, so their agreement shows little, and RPBE has no dispersion, so it binds large fragments too weakly. A star marks what is adsorbed. Each fragment is alone in its cell on a clean face, where a film that grows is crowded and rough. Energies are electronic, with no zero-point energy unless they say so. The slab is Ti54Si36, with its lowest 48 atoms held, in a cell of 1.44 nm² by 27.5 Å, with a dipole correction. Its k-mesh is 2×2 shifted for structures and 3×3 shifted for energies, which are extrapolated from a Gaussian smearing of 0.2 eV. Each energy had a search for lower electronic states. rev-vdW-DF2's also tested for a magnet, and the other methods have spin only where it found one. Free molecules and solids were relaxed in rev-vdW-DF2 too, in cells and meshes of their own, and each method has one cutoff for them and the slab. Atoms count as bonded within 1.22 times the sum of their covalent radii plus 0.1 Å, and hollows of different stacking aren't told apart. Wavenumbers are with the slab held still, so by the reduced mass the stretch of a bond to one of its atoms is too low, by up to about half where that atom is much the lighter.", "search": "The learned potential PET-MAD relaxed 112 starts, which were made by bringing the free molecule down onto the face, so a form that lies behind a barrier isn't among them. It then tried 96 changes to the lowest. Another learned potential relaxed 144 more starts. DFT relaxed 4 of the proposed structures.", "known_errors": ["Against 9 binding energies of H, O and small molecules on Ru, Rh and Ir, derived from measurements, the mean absolute error was 0.33 eV (29% of the mean size) in rev-vdW-DF2, 0.49 (43%) in r²SCAN+rVV10, 0.33 (29%) in optB88-vdW and 0.29 (25%) in RPBE. In rev-vdW-DF2, all of them were too strong. RPBE's error is mostly that of NH₃ and two alkanes, which it binds too weakly or not at all. In rev-vdW-DF2, 7 differences between them of over 0.2 eV (0.61 on average) were 25% off, and 100% had the right sign. So rev-vdW-DF2 missed our pass mark (0.2 eV and 25%, with differences under 50% off and 85% right in sign). Trends between faces are barely tested. No measured case had a halogen, a precursor or a large ligand, or was on Mo or a compound.", "A random 75 early fragments were searched again, about three times as hard and from another seed. In rev-vdW-DF2 that found a state over 0.1 eV lower (3% of a mean formation energy) in 6 of them, by at most 0.8 eV. The larger ones among them had had about 50 to 65 starts on PET-MAD, where later ones have 112."], "first_starts_that_became_something_else_on_PET-MAD": {"SiCH3* + 3 I*": 39, "SiI2CH3* + I*": 11, "SiICH3* + 2 I*": 9}, "adsorption_energy_eV": {"reaction": "SiI3CH3(g) → SiI3CH3*", "rev-vdW-DF2": -1.81, "r²SCAN+rVV10": -1.8, "optB88-vdW": -1.84, "RPBE": -0.36, "range": "1.48 eV, 102% of their mean size (0.04 eV without RPBE)", "signs": "agree"}, "formation_energy_eV": {"reaction": "CH4(g) + SiH4(g) + 3 HI(g) → SiI3CH3* + 4 H2(g)", "rev-vdW-DF2": -3.77, "r²SCAN+rVV10": -3.83, "optB88-vdW": -3.85, "RPBE": -1.95, "range": "1.90 eV, 57% of their mean size (0.08 eV without RPBE)", "signs": "agree"}, "desorption": {"about": "Whole, by detailed balance with an ideal gas, assuming that every collision sticks with no barrier, on 15 sites a nm². It may react sooner. The adsorbate's atoms vibrate harmonically on a rigid slab, with imaginary modes and those under 50 cm⁻¹ raised to that, which understates the entropy of what is loosely bound.", "°C": [200, 300, 400], "rev-vdW-DF2_zero_point_change_on_adsorbing_eV": 0.0, "free_energy_of_adsorption_at_10_Pa_eV": {"rev-vdW-DF2": [-0.45, -0.18, 0.09], "r²SCAN+rVV10": [-0.44, -0.17, 0.1], "optB88-vdW": [-0.48, -0.21, 0.06]}, "log10_rate_constant_per_s": {"rev-vdW-DF2": [-1.2, 2.0, 4.2], "r²SCAN+rVV10": [-1.1, 2.1, 4.3], "optB88-vdW": [-1.5, 1.7, 3.9], "range": [0.4, 0.4, 0.4]}, "unbound_at_this_structure_or_too_weakly_bound_for_a_rate_in": ["RPBE"]}, "in_rev-vdW-DF2": {"bonded": "I to 1 Ti (×3)", "bonds_to_the_slab_Å": {"I6–Ti(s)": [2.9], "I7–Ti(s)": [2.9], "I8–Ti(s)": [2.9]}, "own_bonds_Å": {"C1–H2": 1.1, "C1–H3": 1.1, "C1–H4": 1.1, "C1–Si5": 1.88, "Si5–I6": 2.52, "Si5–I7": 2.53, "Si5–I8": 2.52}, "bader_charge_e": -0.2, "bader_charges_e": {"C1": -0.72, "H2": 0.04, "H3": 0.04, "H4": 0.04, "Si5": 1.6, "I6": -0.4, "I7": -0.4, "I8": -0.4}, "work_function_eV": {"clean": 4.54, "with_it": 3.61}, "d_band_centre_of_the_bonded_atoms_when_clean_eV": 0.95, "moment_of_the_cell_μB": {"clean": 2.07, "with_it": 1.28}, "largest_move_of_a_slab_atom_Å": 0.09, "wavenumbers_cm-1": "32 32 33 68 69 72 78 78 118 120 126 140 192 326 326 680 744 744 1218 1394 1395 2949 3035 3036", "poses_and_their_eV_above_it_on_the_structures_mesh": [["I to 1 Ti (×3)", 0.0], ["I to 1 Ti; I to 1 Si and 2 Ti", 0.24], ["I to 1 Ti (×2)", 0.33]], "structure_Å": "C1 0.00 0.00 5.60; H2 0.88 -0.54 5.97; H3 -0.91 -0.49 5.97; H4 0.03 1.03 5.97; Si5 0.00 0.00 3.72; I6 -2.01 1.16 2.74; I7 0.00 -2.33 2.74; I8 2.02 1.16 2.74; Ti(s) -1.63 0.93 -0.13; Ti(s) 0.01 -1.90 -0.13; Ti(s) 1.64 0.93 -0.13"}, "doubts": ["Some of these results are doubtful; see the notes after them."], "notes_on_the_results": {"doubts": ["It has no spin in r²SCAN+rVV10, which would make the slab a stronger magnet. Its energy includes rev-vdW-DF2's change with spin less the clean slab's, of 0.00 eV.", "It had the program's warning on its electronic state: unconfirmed state.", "In DFT 1 of its 4 starts didn't stay whole, and the lowest of those became SiI2CH3* + I*, so this minimum may be a high and short-lived one, whose energy is no guide to how strongly the face binds it."]}, "run_times": ["a search for a fragment's poses with the learned potential PET-MAD (98 atoms): 1,899 s on 16 vCPUs (Intel Xeon).", "relaxations with a learned potential, and not DFT (98 atoms): 28 s on one shared H100.", "rev-vdW-DF2 relaxation of a slab, 5 runs (90 to 98 atoms): 360 to 2,016 s each on 16 vCPUs (AMD EPYC, Intel Xeon).", "rev-vdW-DF2 single point on a slab, with a search for lower electronic states, 5 runs (90 to 98 atoms): 97 to 9,037 s each on 16 vCPUs (AMD EPYC, Intel Xeon).", "r²SCAN+rVV10 single point on a slab, with a search for lower electronic states, 2 runs (90 to 98 atoms): 168 to 863 s each on 16 vCPUs (AMD EPYC, Intel Xeon).", "optB88-vdW single point on a slab, with a search for lower electronic states, 2 runs (90 to 98 atoms): 2,312 to 3,330 s each on 16 vCPUs (AMD EPYC, Intel Xeon).", "RPBE single point on a slab, with a search for lower electronic states, 2 runs (90 to 98 atoms): 973 to 3,734 s each on 16 vCPUs (AMD EPYC, Intel Xeon).", "rev-vdW-DF2 force constants of an adsorbate by finite differences in the DFT code, 2 runs (98 atoms): 981 to 2,200 s each on 16 vCPUs (AMD EPYC, Intel Xeon)."]}